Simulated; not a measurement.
{"formula": "ZrRhSb", "space_group": "F-43m", "property": "effective masses", "method": {"name": "r²SCAN without spin–orbit coupling or phonons, as the bare bands' conductivity masses, averaged over each edge's carriers at 300 K", "program": "The DFT code and BoltzTraP2 26.3.1", "known_error": "We have no test on the edges of a gap that may lie between d levels, whose masses depend strongly on the functional."}, "notes": ["The distance to the next band is the least at one k-point, among the states within 0.1 eV of the edge.", "Spin–orbit coupling on its heavy atoms can change the masses markedly.", "Spin–orbit coupling splits a degenerate valence top, and in our tests on nine cubic crystals made the holes' density-of-states mass 1.8 times lighter.", "The remaining notes are on the crystal's structure and ground state.", "The gap in r²SCAN is typically 20 to 30% too narrow, by our tests."], "structure": {"cell": {"a": 6.296}, "sites": [["Zr", "4a", 0, 0, 0], ["Rh", "4c", 0.25, 0.25, 0.25], ["Sb", "4b", 0.5, 0.5, 0.5]], "relaxed_in": "r²SCAN", "starting_structure": "a calculated one from the Materials Project"}, "values": {"electron_mass_mₑ": 1.4, "electron_density_of_states_mass_mₑ": 3.6, "effective_density_of_conduction_states_at_300_K_per_cm3": 1.7e+20, "conduction_bottom_at": "X", "distance_to_the_next_conduction_band_eV": 0.22, "hole_mass_mₑ": 0.57, "hole_density_of_states_mass_mₑ": 1.9, "effective_density_of_valence_states_at_300_K_per_cm3": 6.4e+19, "valence_top_at": "Γ", "distance_to_the_next_valence_band_eV": 0.0}, "ground_state": {"method": "r²SCAN", "program": "dft", "energy_above_hull_meV_per_atom": 0, "magnetic_order": "none"}, "notes_on_the_results": {"notes": ["Three bands meet at the valence top."]}, "run_times": {"this_property": ["r²SCAN single point with band energies, 7 runs (3 atoms, 5×5×5 k-mesh): from 4 s (bands at 1 k-point) to 10 s (bands at 320 k-points) on 4 vCPUs (AMD EPYC), summing to 51 s.", "BoltzTraP2, band interpolation and Boltzmann transport (3 atoms, 5 bands, 525 irreducible k-points): 41 s on 4 vCPUs (AMD EPYC).", "Together these used 6.1 vCPU-minutes."]}}